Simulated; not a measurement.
{"formula": "Cu2InGaTe2Se2", "space_group": "C2", "property": "point defect", "of": {"defect": "N on Se's site"}, "method": {"name": "r²SCAN+rVV10 supercell at one k-point, searched from several starting structures in PBEsol, corrected for its size, and set against HSE06's band edges", "program": "VASP 6.6.1, with our DFT code for the band edges and the permittivity, and pydefect 0.10.1 for the correction", "known_error": "Twenty-four acceptors' levels were 0.26 eV from measured ones on average, and mostly too deep; formation energies were 0.5 eV off for Schottky and Frenkel pairs, nearly all in halides, and a like calculation of neutral oxygen vacancies was 0.8 eV off."}, "notes": ["Charges from +1 to −1 were calculated, in a supercell of 48 atoms whose images lie 11.0 Å apart. There, at one mean-value k-point, away from Γ, VASP relaxed eight defect structures with PBEsol, and then, with r²SCAN+rVV10, the best at each charge that the defect held. A relaxation stops, often at its first step in the second functional, once it is predicted to gain under 4 meV more in the first or 8 meV in the second, and that gain is counted. One that runs out of steps may have up to 50 meV left. The size correction (after Kumagai and Oba) uses a static permittivity of 12.0 to 12.6 by axis, from our DFT code's perturbation theory with r²SCAN. That functional gives this crystal a direct gap of only 0.38 eV, so the permittivity is a rough one, from a coarse k-mesh that avoids the points of high symmetry.", "N₂ is taken as no richer than at 1000 K and 1 bar, and all else is at 0 K.", "Only the nearest neighbours are listed, so longer bonds may be left out.", "The remaining notes are on the crystal's structure and ground state.", "r²SCAN+rVV10 puts Cu's and Ag's filled d levels too high, so such a compound's gap is typically 0.6 to 1.1 eV too narrow, and can close.", "With spin–orbit coupling a gap in r²SCAN+rVV10 is usually too narrow, so it needn't be nearer the real one than the gap without."], "caution": "Some of these results are doubtful; see the notes after them.", "values": {"host_band_gap_eV": 0.97, "stable_charges": [0, -1], "transition_levels": [{"charges": "0/-1", "above_valence_band_eV": 0.03, "below_conduction_band_eV": 0.94, "kind": "shallow acceptor"}], "formation_energy_with_fermi_level_at_valence_band_top_eV": {"0": 2.59, "-1": 2.62}, "formation_energy_with_fermi_level_in_mid_gap_eV": 2.14, "growth_for_these_energies": {"favours_the_defect": "most", "chemical_potentials_from_elements_at_0_K_eV": {"N": -1.03, "Se": -0.89}, "in_equilibrium_with": ["the phases into which the crystal would decompose, in its place", "N₂ gas at 1000 K and 1 bar", "solid CuGaSe₂ from the Materials Project", "solid Cu₅Ga (structure by analogy)", "solid GaSe from the Materials Project"]}}, "structure": {"cell": {"a": 8.336, "b": 11.744, "c": 5.893, "beta": 134.89}, "sites": [["Cu", "2a", 0, 0, 0], ["Cu", "2b", 0, 0.2748, 0.5], ["In", "2a", 0, 0.5055, 0], ["Ga", "2b", 0, 0.769, 0.5], ["Te", "4c", 0.2236, 0.1433, 0.9858], ["Se", "4c", 0.2354, 0.8826, 0.4725]], "relaxed_in": "r²SCAN+rVV10", "starting_structure": "a calculated one from the Materials Project"}, "ground_state": {"method": "r²SCAN+rVV10", "program": "our DFT code", "energy_above_hull_meV_per_atom": 34, "magnetic_order": "none"}, "notes_on_the_results": {"notes": ["Aligned by the mean electrostatic potential, HSE06's valence-band top lies 0.43 eV below r²SCAN+rVV10's, and its conduction-band bottom 0.19 eV above r²SCAN+rVV10's, whose gap is 0.35 eV with the supercell's settings. These values leave out spin–orbit coupling, which narrows the ground state's gap by 0.11 eV. Unless it is said below, a deep level stays put while those edges move, so its depth changes by that edge's shift.", "The level (0/−1) is shallow: no deeper state of its hole was found by a search that began in PBEsol, and a hydrogen-like model with a calculated band mass of 0.35 free-electron masses binds it by roughly 0.031 eV.", "At a charge of −1, it has 1 Ga at 1.91 Å, 2 Cu at 1.92 to 1.96 Å and 1 In at 2.14 Å, where Se had 2 Cu at 2.41 to 2.45 Å, 1 Ga at 2.47 Å and 1 In at 2.63 Å, and lies 0.4 Å off the site, and one Cu atom has moved 1.0 Å towards the defect's site.", "These energies put the crystal 34 meV per atom above its competing phases of other formulas, so it is taken as level with them, which narrows the chemical potentials' range or fixes them."]}, "run_times": {"this_property": ["Our DFT code, r²SCAN single point, 2 runs (8 atoms): 21 s (48 k-points) and 23 s (200 k-points) on 4 vCPUs.", "Our DFT code, r²SCAN single point with band energies (8 atoms, 128 k-points, bands at 180 k-points): 18 s on 16 vCPUs (AMD EPYC).", "Our DFT code, r²SCAN single point with band energies, 2 runs (8 atoms): 15 s (128 k-points, bands at 5 k-points) and 19 s (112 k-points, bands at 4 k-points) on 4 vCPUs.", "Our DFT code, HSE06 single point with band energies (8 atoms, 75 k-points, bands at 2 k-points): 2.3 min on 16 vCPUs (AMD EPYC).", "Our DFT code, HSE06 single point (8 atoms, 75 k-points): 77 s on 16 vCPUs (AMD EPYC).", "Our DFT code, r²SCAN DFPT permittivity and Born charges with their ground state (8 atoms, 45 k-points): 8.3 min on 4 vCPUs (Intel Xeon 6975P-C).", "Our DFT code, r²SCAN DFPT Γ-point phonons with their ground state (8 atoms, 45 k-points): 45 min on 4 vCPUs (Intel Xeon 6975P-C).", "pydefect, finite-size charge corrections, 7 runs: 2 s each on 4 vCPUs (AMD EPYC), summing to 14 s.", "Its runs, timed or not, include those on the perfect crystal, and any on an element, but not those behind its hull of competing phases."]}}